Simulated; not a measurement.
{"formula": "CsRb(NH2)2", "space_group": "Pm", "property": "spin–orbit splittings at the band edges", "method": {"name": "r²SCAN with spin–orbit coupling", "program": "dft", "known_error": "In our tests on 11 semiconductors with no atom heavier than tellurium, r²SCAN's split-off energies were typically 5% under the measured ones (in Carrier and Wei, arXiv:cond-mat/0403409), while its gaps are usually too narrow, and its spin splittings have had only one test against measurement (Sakano et al., arXiv:1205.3005)."}, "notes": ["The bands, and so the gap, were made self-consistent with spin–orbit coupling, with no atom moved.", "Coordinates of k are in the reciprocal axes of the conventional cell.", "The remaining notes are on the crystal's structure and ground state.", "The gap in r²SCAN+rVV10 is typically 20 to 30% too narrow, by our tests."], "values": {"r²SCAN_gap_without_the_coupling_eV": 2.61, "r²SCAN_gap_with_the_coupling_eV": 2.61, "valence_top_at": "zone-boundary point k = (0.5, 0.5, 0)", "conduction_bottom_at": "Γ", "valence_spin_splitting_meV": 0, "valence_spin_splitting_coefficient_α_eV_Å": 0.06, "conduction_spin_splitting_meV": 0, "conduction_spin_splitting_coefficient_α_eV_Å": "under 0.05"}, "structure": {"cell": {"a": 4.933, "b": 4.006, "c": 6.516, "beta": 98.68}, "sites": [["Cs", "1a", 0, 0, 0], ["Rb", "1b", 0.4114, 0.5, 0.6041], ["N", "1a", 0.9131, 0, 0.5315], ["N", "1b", 0.4763, 0.5, 0.0853], ["H", "2c", 0.5434, 0.3023, 0.1793], ["H", "2c", 0.8755, 0.1971, 0.4308]], "relaxed_in": "r²SCAN+rVV10", "starting_structure": "a calculated one from the Open Quantum Materials Database"}, "ground_state": {"method": "r²SCAN+rVV10", "program": "dft", "energy_above_hull_meV_per_atom": 7, "magnetic_order": "none"}, "notes_on_the_results": {"notes": ["Without the coupling, neither edge is a threefold level that lies clear of the other bands, so no split-off energy is given.", "Spins at the valence edge: the band's two branches lie within 1 meV of each other. Near the zone-boundary point k = (0.5, 0.5, 0) they part by 2αk, with a linear coefficient α of 0.06 eV Å along [0 1 0] and next to nothing across it. The spins keep mostly to one axis, roughly along [3 0 1]. Their component along it makes up 99% of their squared length, with each direction of k weighted by its splitting squared. Rashba's pattern makes up 42% of the spins' squared length, with the same weights.", "Spins at the conduction edge: the band's two branches lie within 1 meV of each other. Near Γ they have no splitting that is linear in k, or one with a coefficient under 0.05 eV Å. The fit gives about 0.009, which is too small to be resolved here."]}, "run_times": {"this_property": ["r²SCAN single point, 2 runs (8 atoms): 8 s (72 k-points) and 17 s (320 k-points) on 4 vCPUs (Intel Xeon).", "r²SCAN single point with band energies, 2 runs (8 atoms, 72 k-points): 8 s (bands at 19 k-points) and 13 s (bands at 161 k-points) on 4 vCPUs (Intel Xeon).", "r²SCAN+SOC single point with band energies (8 atoms, 72 k-points, with a search for the band edges over many further k-points): 16 s on 16 vCPUs (Intel Xeon).", "Together these used 7.3 vCPU-minutes."]}}